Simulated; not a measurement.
{"formula": "Mn3Sn5Br16", "space_group": "Cm", "property": "magnetic ground state among collinear orders", "method": {"name": "r²SCAN+U+rVV10 (U = 1.7 eV on Mn)", "program": "dft", "known_error": "On oxides and halides with a U in our tests, it told rightly whether a magnet has a net moment or is an antiferromagnet in 158 of 184, missed measured ordered moments by 0.3 μB on average, and gave an order to 10 of 11 that really have none. Its competing phases and elements may have used any of our builds. Put on one zero, their energies agreed within 0.13 meV per atom in nine of ten, but about one magnetic run in fifty ended in another state."}, "notes": ["The moments are spins alone, and a site's is that within a sphere whose radius is about 0.4 of its atom's shortest bond.", "A label such as Mn1 counts that element's sites, in the structure's order.", "The values with spin–orbit coupling rest on a further run, with no atom moved and the spins started along c. All the others leave it out.", "In our tests on five chlorides and bromides, the gap in r²SCAN with a U was up to 1.5 eV too narrow."], "caution": "Some of these results are doubtful; see the notes after them.", "structure": {"cell": {"a": 14.506, "b": 8.086, "c": 13.22, "beta": 90.88}, "sites": [["Mn", "2a", 0, 0, 0], ["Mn", "4b", 0.0802, 0.2537, 0.5117], ["Sn", "2a", 0.3259, 0, 0.5103], ["Sn", "2a", 0.4994, 0, 0.255], ["Sn", "2a", 0.8409, 0, 0.745], ["Sn", "4b", 0.2502, 0.2437, 0.0098], ["Br", "2a", 0.0094, 0, 0.6217], ["Br", "2a", 0.1498, 0, 0.8803], ["Br", "2a", 0.1517, 0, 0.3973], ["Br", "2a", 0.3165, 0, 0.1676], ["Br", "2a", 0.5089, 0, 0.627], ["Br", "2a", 0.6594, 0, 0.4024], ["Br", "2a", 0.6723, 0, 0.878], ["Br", "2a", 0.8524, 0, 0.1272], ["Br", "4b", 0.0803, 0.2334, 0.1176], ["Br", "4b", 0.2314, 0.2386, 0.6324], ["Br", "4b", 0.4257, 0.2611, 0.8804], ["Br", "4b", 0.4324, 0.257, 0.3869]], "relaxed_in": "r²SCAN+U+rVV10 (U = 1.7 eV on Mn)", "starting_structure": "a calculated one from the Alexandria database"}, "values": {"magnetic_order": "ferrimagnetic", "kind_of_order_is_decided_in_this_method": false, "net_moment_μB_per_formula_unit": 5.0, "magnetisation_T": 0.075, "site_moments_μB": {"Mn1": -4.56, "Mn2": 4.56, "Br1": 0.03, "Br3": 0.04, "Br5": 0.04, "Br6": 0.04}, "with_spin_orbit": {"sizes_of_spin_moments_μB": {"Mn": 4.56}, "net_spin_moment_μB_per_formula_unit": 5.0}, "without_it_on_the_same_k_points": {"sizes_of_spin_moments_μB": {"Mn": 4.56}, "net_spin_moment_μB_per_formula_unit": 5.0}, "list_of_orders": [{"order": "spins opposed in none of the Mn2–Mn2 pairs at 3.98 Å, all of the Mn1–Mn2 pairs at 6.89 Å, all at 7.15 Å and all of the Mn2–Mn2 pairs at 7.25 Å", "energy_meV_per_magnetic_atom": -0.6}, {"order": "spins opposed in none of the Mn2–Mn2 pairs at 3.98 Å, none of the Mn1–Mn2 pairs at 6.89 Å, all at 7.15 Å and all of the Mn2–Mn2 pairs at 7.25 Å", "energy_meV_per_magnetic_atom": -0.6}, {"order": "spins opposed in none of the Mn2–Mn2 pairs at 3.98 Å, all of the Mn1–Mn2 pairs at 6.89 Å, none at 7.15 Å and all of the Mn2–Mn2 pairs at 7.25 Å", "energy_meV_per_magnetic_atom": -0.5}, {"order": "the ground state's order (spins opposed in none of the Mn2–Mn2 pairs at 3.98 Å, all of the Mn1–Mn2 pairs at 6.89 Å, all at 7.15 Å and none of the Mn2–Mn2 pairs at 7.25 Å)", "energy_meV_per_magnetic_atom": -0.5}, {"order": "spins opposed in all of the Mn2–Mn2 pairs at 3.98 Å, all of the Mn1–Mn2 pairs at 6.89 Å, none at 7.15 Å and half of the Mn2–Mn2 pairs at 7.25 Å", "energy_meV_per_magnetic_atom": -0.2}, {"order": "parallel spins", "energy_meV_per_magnetic_atom": 0}]}, "ground_state": {"method": "r²SCAN+U+rVV10", "program": "dft", "energy_above_hull_meV_per_atom": 49}, "notes_on_the_results": {"notes": ["By their coarse meshes of k-points, the list's energies can be several meV off.", "The lowest orders that were compared lie within 1 meV per magnetic atom of each other, so in this method the crystal would order only below about 10 K, if at all, unless other pairs of spins couple more strongly.", "The magnetic order is undecided, since the lowest states are too close to rank with confidence. One of them has opposed spins and no net moment, and the values are for another. Spins are parallel out to 4.10 Å, and opposed in all of the Mn1–Mn2 pairs at 6.89 Å and in all at 7.15 Å.", "No state is clearly lower than this one, of those found from 15 collinear starts. The list's distances and energies, per Mn, are from rougher runs with fewer k-points, on the structure relaxed from parallel spins. With the full k-points, and relaxed only where that promised a gain, this state lies 0.4 meV per Mn below parallel spins. Relaxing this order promised next to no gain, so its structure is the one to which the parallel start relaxed. The list leaves out further states, from −0.5 up."]}}